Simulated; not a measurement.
{"formula": "ZnGa2TeSe3", "space_group": "P1", "property": "Seebeck coefficient against doping and temperature", "of": {"carriers": "holes"}, "method": {"name": "Boltzmann equation at a constant relaxation time, on HSE06's bands with spin–orbit coupling, as our own script fitted them to its levels and r²SCAN's", "program": "The DFT code and BoltzTraP2 26.3.1", "known_error": "In our only tests with gaps over 1 eV in r²SCAN, on three oxides and TiCoSb, whose gaps reach 2.2 eV, it fell short of all 14 measured coefficients, typically by a third."}, "notes": ["BoltzTraP2 interpolated the bands from 642 k-points that symmetry leaves distinct, and misses further points near the edges by about 1 meV.", "Each mass is that of one parabolic band with as many holes and the same conductivity or Seebeck coefficient.", "The values without an axis are for grains of all orientations side by side. In so low a symmetry the axes are the conductivity's principal ones, which are found anew at each doping and temperature.", "While one sign of carrier conducts, the coefficient depends on how the relaxation time changes with energy, and not on its length. The second set of values has scattering in proportion to the density of states, which in doped crystals missed measurements by more, nearly always falling short, and sometimes had the wrong sign.", "Doping only moves the Fermi level in the static crystal's bands, which is crude at 10²¹ per cm³. Phonon drag and polarons are left out, and whether the crystal can be so doped or so heated isn't calculated.", "The remaining notes are on the crystal's structure and ground state.", "The gap in r²SCAN+rVV10 is typically 20 to 30% too narrow, by our tests.", "With spin–orbit coupling a gap in r²SCAN+rVV10 is usually too narrow, so it needn't be nearer the real one than the gap without."], "values": {"net_doping_per_cm3": [1e+18, 1e+19, 1e+20, 1e+21], "seebeck_coefficient_microvolt_per_K": {"300 K": [425, 238, 100, 48], "600 K": [554, 360, 189, 88], "900 K": [639, 442, 258, 120]}, "seebeck_coefficient_with_scattering_by_density_of_states_microvolt_per_K": {"300 K": [338, 156, 37, 11], "600 K": [453, 259, 93, 20], "900 K": [527, 330, 149, 35]}, "seebeck_coefficient_by_axis_microvolt_per_K": {"best conducting": {"300 K": [424, 236, 96, 42], "600 K": [546, 351, 179, 79], "900 K": [626, 429, 244, 108]}, "second": {"300 K": [433, 248, 115, 58], "600 K": [582, 387, 217, 104], "900 K": [673, 476, 290, 140]}, "third": {"300 K": [420, 236, 112, 57], "600 K": [573, 379, 213, 103], "900 K": [668, 471, 287, 139]}}, "conductivity_over_relaxation_time_1e18_per_ohm_m_s": {"300 K": [0.067, 0.64, 5.0, 32], "600 K": [0.05, 0.49, 4.4, 31], "900 K": [0.04, 0.4, 3.8, 29]}, "conductivity_over_relaxation_time_by_axis_1e18_per_ohm_m_s": {"best conducting": {"300 K": [0.15, 1.5, 11, 61], "600 K": [0.11, 1.1, 9.5, 58], "900 K": [0.086, 0.85, 7.8, 54]}, "second": {"300 K": [0.026, 0.26, 2.2, 21], "600 K": [0.023, 0.23, 2.2, 21], "900 K": [0.021, 0.21, 2.1, 20]}, "third": {"300 K": [0.02, 0.19, 1.5, 14], "600 K": [0.016, 0.16, 1.5, 14], "900 K": [0.014, 0.14, 1.4, 13]}}, "fermi_level_below_the_valence_band_top_eV": {"300 K": [-0.06, 0.01, 0.11, 0.31], "600 K": [-0.19, -0.07, 0.07, 0.3], "900 K": [-0.36, -0.18, 0.01, 0.27]}, "conductivity_mass_in_electron_masses": {"300 K": [0.42, 0.44, 0.56, 0.88], "600 K": [0.56, 0.57, 0.64, 0.91], "900 K": [0.7, 0.7, 0.75, 0.98]}, "seebeck_mass_in_electron_masses": {"300 K": [0.59, 0.61, 0.78, 1.6], "600 K": [0.8, 0.82, 0.94, 1.5], "900 K": [1.0, 1.0, 1.1, 1.5]}, "highest_power_factor_over_relaxation_time_1e10_W_per_m_K2_s": {"300 K": 7.4, "600 K": 24, "900 K": 41}, "doping_at_that_power_factor_per_cm3": {"300 K": 1e+21, "600 K": 1e+21, "900 K": 9e+20}, "seebeck_coefficient_at_that_power_factor_microvolt_per_K": {"300 K": 48, "600 K": 88, "900 K": 124}, "with_a_coefficient_of_at_least_100_microvolt_per_K": {"highest_power_factor_over_relaxation_time_1e10_W_per_m_K2_s": {"300 K": 5.0, "600 K": 23}, "doping_at_that_power_factor_per_cm3": {"300 K": 1e+20, "600 K": 7e+20}, "seebeck_coefficient_at_that_power_factor_microvolt_per_K": {"300 K": 100, "600 K": 100}}, "gap_of_these_bands_eV": 2.07}, "structure": {"cell": {"a": 5.637, "b": 5.667, "c": 6.764, "alpha": 113.46, "beta": 113.7, "gamma": 91.03}, "sites": [["Zn", "1a", 0, 0, 0], ["Ga", "1a", 0.5183, 0.486, 0.0026], ["Ga", "1a", 0.7764, 0.2599, 0.5149], ["Te", "1a", 0.3804, 0.8599, 0.284], ["Se", "1a", 0.1441, 0.1124, 0.7433], ["Se", "1a", 0.6214, 0.6186, 0.7418], ["Se", "1a", 0.9036, 0.3896, 0.2647]], "relaxed_in": "r²SCAN+rVV10", "starting_structure": "a calculated one from the Open Quantum Materials Database"}, "ground_state": {"method": "r²SCAN+rVV10", "program": "dft", "energy_above_hull_meV_per_atom": 13, "magnetic_order": "none"}, "notes_on_the_results": {"notes": ["The bands are r²SCAN's, corrected by a fit to HSE06's own levels at 45 k-points. Near the edges the fit misses a point that is left out of it by about 2 meV, on average.", "The bands have a gap of 2.07 eV, against a gap of 1.66 eV in r²SCAN with spin–orbit coupling.", "Within 0.3 eV of their top, the valence bands have maxima at Γ (one valley) and at Γ (one valley, 0.23 eV lower).", "The highest power factor is sought among the dopings of 10¹⁷ to 10²¹ per cm³ that give the coefficient the carriers' own sign, and leave the Fermi level within 0.5 eV of the gap. At 300 and 600 K it is still rising at one of those limits. At 300 and 600 K its coefficient is under 100 μV/K in size, so the carriers' own conduction of heat would leave a poor thermoelectric."]}, "run_times": {"this_property": ["r²SCAN single point (7 atoms, 4×4×4 k-mesh): 12 s on 4 vCPUs (AMD EPYC).", "r²SCAN single point (7 atoms, 294 k-points): 17 s on 16 vCPUs (AMD EPYC).", "r²SCAN single point with band energies (7 atoms, 4×4×4 k-mesh, bands at 202 k-points): 16 s on 16 vCPUs (AMD EPYC).", "r²SCAN single point with band energies (7 atoms, 4×4×4 k-mesh, bands at 14 k-points): 15 s on 4 vCPUs (AMD EPYC).", "r²SCAN+SOC single point with band energies, 9 runs (7 atoms, 4×4×4 k-mesh): from 19 s to 87 s (both of those: bands at 127 k-points) on 16 vCPUs, summing to 5.6 min.", "Gaussian-process model of a hybrid's correction to the bands, 3 runs: 2 to 4 s each on 4 vCPUs (AMD EPYC), summing to 8 s.", "HSE06+SOC single point with band energies, 2 runs (7 atoms, 3×3×3 k-mesh, light settings): 64 s (bands at 18 k-points) and 3.5 min (bands at 13 k-points) on 16 vCPUs.", "BoltzTraP2, band interpolation and Boltzmann transport (7 atoms, 14 bands, 642 irreducible k-points): 20 s on 4 vCPUs (AMD EPYC).", "BoltzTraP2, band interpolation and search for valleys (7 atoms, 14 bands, 642 irreducible k-points): 13 s on 4 vCPUs (AMD EPYC).", "Together these used 2.9 vCPU-hours."]}}